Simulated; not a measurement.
{"title": "On bare bixbyite Y₂O₃(111), one Y atom takes 2 CF₃COO", "sort": "removal by an acid", "process": "A model of a step in thermal atomic layer etching. Materials and reagents are varied systematically, so this pair needn't be a known or workable etch.", "surface": "bare bixbyite Y₂O₃(111). The reacting atom is one of the top Y atoms, chosen for its low coordination. It starts with 5 O as neighbours.", "notation": "Each energy is that of its equation's right side less the left, so it's negative where energy is released. What isn't in square brackets is a gas.", "series": [{"series": "On oxides, a metal atom takes 2 CF₃COO", "what_changes": "the surface", "here": "bare bixbyite Y₂O₃(111)"}, {"series": "On the (111) face of a bixbyite oxide, a metal atom takes 2 CF₃COO", "what_changes": "the compound", "here": "Y₂O₃"}, {"series": "On bare bixbyite Y₂O₃(111), one Y atom takes 2 of an anionic ligand", "what_changes": "the ligand", "here": "CF₃COO"}, {"series": "On bare bixbyite Y₂O₃(111), one Y atom takes one CF₃COO after another", "what_changes": "their number", "here": 2}], "method": {"slab": "The slab was cut from the bulk crystal, with 3 trilayers, of which the lowest is held. Its back is bare and relaxed. For this record DFT relaxed all but the 40 held atoms of the slab's 120 (Y₄₈O₇₂), in a periodic cell of 14.97 by 14.97 Å at 120° (1.94 nm²) that is 27.5 Å high.", "dft": "Plane-wave PAW DFT in our DFT code, with a cutoff of 570 eV (around which the plane waves fade out), the Γ point alone, Gaussian smearing of 0.02 eV and a dipole correction. Each gas is one molecule in a box, at the same cutoff. Structures were converged on r²SCAN+rVV10's own forces, to 0.03 eV/Å unless a doubt says otherwise, by our optimiser, in which a learned potential only chooses the next point. Each energy is then a single point with a search for lower electronic states, magnetic ones included. The values in HSE06-D3(BJ), rev-vdW-DF2, RPBE and ωB97M-V are such single points on r²SCAN+rVV10's structures, and not those methods' own minima or saddles. RPBE has no dispersion term, so can put a state that dispersion binds, as it does a large adsorbed molecule, far too high.", "search": "Each changed surface was searched with the potential PET-MAD-S 1.6, learned from r²SCAN without spin, with D3(BJ) added, in 432 to 624 relaxations from random starts, short hot dynamics, ligands placed anew, hops of anions and hops of protons. Only forms in which every ligand is whole and bonded to the reacting atom, and no other metal atom has moved by over 1.6 Å, were counted. Those counts include a deeper search, from new starts and with more moves of anions, for the surface with 1 CF₃COO on its Y atom and 1 H on its O atoms and the surface with 2 CF₃COO on its Y atom and 2 H on its O atoms. For the surface with 2 CF₃COO on its Y atom and 2 H on its O atoms, DFT also relaxed a form that was found from another start. More starts were then made from these states' forms and their relatives' (with other ligands, or more or fewer, on this slab or a like one), and most were first relaxed and ranked with a second learned potential. Such a start led DFT to the given form of [the surface with 2 CF₃COO on its Y atom and 2 H on its O atoms]. This record's counts and times leave out that ranking, and the starts that weren't kept. Molecules' shapes and spins were searched with the learned potential OrbMol-v2. DFT relaxed the lowest one or few of each, and its own lowest is given. A lower form may exist."}, "known_errors": ["This sort missed our check against whether acetylacetone etches oxide powders continuously, a little or not at all, which tests only an order. Over 9 cases, the energy of an atom's whole removal from one flat face in r²SCAN+rVV10 put 7 of 20 like pairs (35%) in the measured order, where the mark was 75% and chance gives 50%. So these energies alone don't tell which oxides an acid etches. No other acid was tested. Split afterwards, 4 of 6 pairs of one valence were right, but only 3 of the other 14. The likely reason is that these energies lack the entropy of the gas that is used up, and so favour a metal that takes more ligands.", "A search with twice the effort and another seed led DFT to a form of one of the changed surfaces over 0.1 eV lower in 11 of 46 repeated cases (by up to 1.33 eV). Those repeats were made without any deeper search. On halides, slabs with 1.5 to 2.1 times the atoms changed 12 cases' energies by 0.076 eV on average (2.1% of their mean size), and by at most 0.22. VASP, on the same structures and where it found the same total moments, changed 26 cases' energies by 0.035 eV on average (1.3% of their mean size), and by at most 0.18. A finer k-mesh changed 24 cases' energies by 0.007 eV on average (0.2% of their mean size), and by at most 0.08.", "With two or more ligands on the atom, one search alone can miss a far lower form. ", "Molecules and crystals passed our check of the changes between like cases, against measured or tabulated enthalpies, which include the vibrations that these energies lack. r²SCAN+rVV10's mean errors, with their shares of the enthalpies' mean size, were 0.17 eV (5%) for 19 sublimations of halides, 0.10 eV (9%) for 13 gaseous dimers and adducts, 0.31 eV (33%) for 9 gas reactions that each exchange two to four F for Cl (half of it from InF₃ alone) and 0.33 eV (35%) for 4 reactions that form gaseous acetylacetonates. In the first two groups its values mostly lie above the enthalpies. On r²SCAN+rVV10's structures the four shares were 4, 8, 50 and 52% in HSE06-D3(BJ); 11, 10, 39 and 46% in rev-vdW-DF2; 43, 42, 41 and 53% in RPBE; 4, 5, 35 and 24% in ωB97M-V.", "Energies are electronic ones, extrapolated to no smearing, with no zero-point, thermal or entropy terms and no spin–orbit coupling. They hold for this slab and coverage, and the slab's size wasn't varied for this case.", "These are differences between minima. No barrier was calculated, nor any decomposition of the ligands, and each gas is the one written molecule, though some would condense or form larger ones."], "values": [{"quantity": "energy to take up the last ligand from its acid", "definition": "[the surface with 1 CF₃COO on its Y atom and 1 H on its O atoms] + CF₃COOH → [the surface with 2 CF₃COO on its Y atom and 2 H on its O atoms]", "eV": {"r²SCAN+rVV10": -2.8, "HSE06-D3(BJ)": -2.59, "rev-vdW-DF2": -2.47, "RPBE": -1.52, "ωB97M-V": -2.89}, "agreement": "The 4 methods with dispersion agree on the sign, and span 0.42 eV, or 15% of r²SCAN+rVV10's value. RPBE, without dispersion, has the same sign as r²SCAN+rVV10."}], "notes": ["In the search for the surface with 1 CF₃COO on its Y atom and 1 H on its O atoms, the learned potential met a form 0.72 eV below its own lowest, in which a ligand was no longer bonded to the reacting atom, and which DFT didn't calculate. That form was passed over, so the state may be metastable.", "In the search for the surface with 2 CF₃COO on its Y atom and 2 H on its O atoms, the learned potential met a form 0.62 eV below the given one, in which a ligand was no longer bonded to the reacting atom, and which DFT didn't calculate. That form was passed over, so the state may be metastable.", "With 2 CF₃COO, 1 of the surface's own O has changed site. That state's energy includes this, on which the methods can differ much."], "states": {"about": "All of these are r²SCAN+rVV10's, unless a key names another method. An atom's number is its place in the cell, and a bonded neighbour is any atom within about 1.3 times the sum of the covalent radii. A slab's gap and edges are those of the whole thin slab at its k-points, surface states and underside included, so they aren't the material's own. The dipole is the whole cell's, and is positive where its positive end is on top. Numbers differ from state to state. Positions are those of the reacting atom, its ligands and their bonded neighbours, or of the atoms around a vacancy, with the vacuum along +z.", "each": [{"state": "the starting surface", "formula": "Y₄₈O₇₂", "bonded_neighbours_Å": {"Y106": "O115 2.18, O80 2.20, O111 2.24, O109 2.24, O88 2.40"}, "bonds_that_tie_it_to_the_surface_Å": {"Y106": [2.18, 2.2, 2.24, 2.24, 2.4]}, "bader_charges_e": {"Y106": 2.19}, "gap_eV": {"r²SCAN+rVV10": 3.51, "HSE06-D3(BJ)": 4.38}, "band_edges_from_the_vacuum_eV": {"r²SCAN+rVV10": {"highest_filled": -5.7, "lowest_empty": -2.19}, "HSE06-D3(BJ)": {"highest_filled": -6.37, "lowest_empty": -1.99}}, "dipole_e_Å": 0.0, "positions_Å": "O80 9.28 3.36 11.06; O88 9.46 0.75 12.39; Y106 9.36 3.00 13.22; O109 7.29 2.23 13.59; O111 9.39 5.20 13.59; O115 11.37 2.33 13.72"}, {"state": "the surface with 1 CF₃COO on its Y atom and 1 H on its O atoms", "formula": "Y₄₈C₂HO₇₄F₃", "other_starts_relaxed_by_dft_lie_higher_by_eV": [0.0, 0.12, 0.12], "bonded_neighbours_Å": {"Y106": "O115 2.19, O109 2.23, O111 2.23, O80 2.28, O88 2.44, O128 2.53", "H121": "O118 0.96"}, "bonds_that_tie_it_to_the_surface_Å": {"Y106": [2.19, 2.23, 2.23, 2.28, 2.44]}, "ligands'_bonds_to_metal_atoms_Å": ["CF₃COO: O122–Y99 2.54, O122–Y103 2.68, O128–Y106 2.53"], "rise_from_its_starting_place_Å": 0.08, "bader_charges_e": {"Y106": 2.23, "O122": -1.32, "O128": -1.25, "sum over the ligands": -0.89}, "gap_eV": {"r²SCAN+rVV10": 3.53, "HSE06-D3(BJ)": 4.4}, "dipole_e_Å": -0.21}, {"state": "the surface with 2 CF₃COO on its Y atom and 2 H on its O atoms", "formula": "Y₄₈C₄H₂O₇₆F₆", "other_starts_relaxed_by_dft_lie_higher_by_eV": [0.56, 0.74, 0.78, 1.04], "bonded_neighbours_Å": {"Y106": "O109 2.12, O111 2.20, O80 2.24, O88 2.33, O136 2.50, O123 2.54", "H121": "O115 0.96", "H122": "O118 0.96"}, "bonds_that_tie_it_to_the_surface_Å": {"Y106": [2.12, 2.2, 2.24, 2.33]}, "ligands'_bonds_to_metal_atoms_Å": ["CF₃COO: O123–Y106 2.54, O129–Y99 2.50, O129–Y103 2.74", "CF₃COO: O130–Y103 2.51, O136–Y98 2.45, O136–Y103 2.62, O136–Y106 2.50"], "rise_from_its_starting_place_Å": 0.06, "bader_charges_e": {"Y106": 2.22, "O123": -1.27, "O129": -1.31, "O130": -1.25, "O136": -1.34, "sum over the ligands": -1.75}, "gap_eV": {"r²SCAN+rVV10": 3.32, "HSE06-D3(BJ)": 4.42}, "band_edges_from_the_vacuum_eV": {"r²SCAN+rVV10": {"highest_filled": -6.02, "lowest_empty": -2.7}, "HSE06-D3(BJ)": {"highest_filled": -6.7, "lowest_empty": -2.28}}, "dipole_e_Å": -0.34, "positions_Å": "O80 9.28 3.41 11.08; O88 9.63 0.92 12.37; Y98 13.46 3.12 12.87; Y99 7.47 0.01 13.07; Y103 11.41 0.04 13.25; Y106 9.19 3.02 13.29; O109 7.22 2.22 13.39; O111 9.36 5.20 13.60; O115 1.81 5.25 14.35; O118 13.24 -1.19 14.19; H121 1.72 5.33 15.31; H122 13.25 -1.19 15.16; O123 9.14 1.73 15.47; C124 9.16 0.51 15.69; C125 9.09 0.02 17.15; F126 7.88 -0.54 17.36; F127 9.25 1.01 18.03; F128 10.02 -0.91 17.39; O129 9.21 -0.42 14.82; O130 11.89 0.85 15.59; C131 11.74 2.04 15.33; C132 11.90 3.10 16.45; F133 13.13 3.63 16.37; F134 11.75 2.57 17.65; F135 11.01 4.09 16.30; O136 11.47 2.50 14.16"}, {"state": "CF₃COOH", "formula": "C₂HO₂F₃", "bonded_neighbours_Å": {"H1": "O2 0.97"}, "bader_charges_e": {"H1": 0.61, "O8": -1.18}}]}, "run_times": ["r²SCAN+rVV10 relaxation in our DFT code, with the learned potential PET-MAD choosing the steps, 13 runs (120 to 136 atoms): 65 to 415 s each on 16 vCPUs (AMD EPYC, AMD EPYC 9755, Intel Xeon).", "r²SCAN+rVV10 single point in our DFT code, with a search for lower electronic states, 13 runs (120 to 136 atoms): 171 to 583 s each on 16 vCPUs (AMD EPYC, AMD EPYC 9755, Intel Xeon).", "search for low forms with the learned potential PET-MAD and D3(BJ), 6 runs (122 to 136 atoms): 1,667 to 5,567 s each on 16 vCPUs (AMD EPYC, Intel Xeon).", "search for low forms with the learned potential PET-MAD and D3(BJ) (120 atoms): 2,345 s on 32 vCPUs (AMD EPYC).", "rev-vdW-DF2 single point in our DFT code, with a search for lower electronic states, 3 runs (120 to 136 atoms): 75 to 158 s each on 16 vCPUs (AMD EPYC, AMD EPYC 9755, Intel Xeon).", "RPBE single point in our DFT code, with a search for lower electronic states, 3 runs (120 to 136 atoms): 60 to 116 s each on 16 vCPUs (AMD EPYC, AMD EPYC 9755).", "HSE06-D3(BJ) single point in our DFT code, with a search for lower electronic states (120 atoms): 18 s on one H200.", "ωB97M-V single point in our DFT code, with a search for lower electronic states (120 atoms): 44 s on one H200.", "HSE06-D3(BJ) single point in our DFT code, with a search for lower electronic states, 2 runs (128 to 136 atoms): 24 to 27 s each on one H100.", "ωB97M-V single point in our DFT code, with a search for lower electronic states, 2 runs (128 to 136 atoms): 63 to 64 s each on one H100.", "search for a molecule's low forms with the learned potential OrbMol-v2 (8 atoms): 22 s on 8 vCPUs (AMD EPYC).", "r²SCAN+rVV10 relaxation of a molecule in our DFT code, with the learned potential OrbMol-v2 choosing the steps (8 atoms): 20 s on 16 vCPUs (AMD EPYC).", "r²SCAN+rVV10 single point of a molecule in our DFT code, with a search for lower electronic states (8 atoms): 38 s on 8 vCPUs (AMD EPYC).", "rev-vdW-DF2 single point of a molecule in our DFT code, with a search for lower electronic states (8 atoms): 27 s on 8 vCPUs (AMD EPYC).", "RPBE single point of a molecule in our DFT code, with a search for lower electronic states (8 atoms): 14 s on 8 vCPUs (AMD EPYC).", "HSE06-D3(BJ) single point of a molecule in our DFT code, with a search for lower electronic states (8 atoms): 15 s on one H200.", "ωB97M-V single point of a molecule in our DFT code, with a search for lower electronic states (8 atoms): 19 s on one H200."]}